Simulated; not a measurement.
{"title": "Cl₂ breaking its Cl–Cl bond, on bare TiN(100)", "sort": "an etchant's dissociation", "process": "chemical etching, by neutral molecules or atoms in a vacuum, with no ions, light or solvent", "equation": "the surface + Cl₂(g) → 2 Cl (each on 1 Ti)", "notation": "A star marks an atom that is bound to the rest of the solid, a dot a dangling bond, and (g) one molecule or atom in the gas.", "surface": "bare TiN(100).", "molecules": ["Cl₂, chlorine"], "series": [{"series": "A molecule breaks one of its bonds on a bare surface (the surface: bare TiN(100))", "what_changes": "the etchant", "here": "Cl₂"}, {"series": "A molecule breaks one of its bonds on a bare surface (the etchant: Cl₂)", "what_changes": "the surface and its site", "here": "bare TiN(100)"}], "method": {"slab": "The slab was cut from the bulk crystal, with 4 atomic layers. The lowest 2 are held at the bulk's places. For this record DFT relaxed all but the 52 held atoms of the slab's 104 (Ti₅₂N₅₂), in a periodic cell of 10.77 by 10.77 Å at 90° (1.16 nm²) that is 22.5 Å high.", "dft": "Plane-wave PAW DFT, with a cutoff of 510 eV (around which the plane waves fade out), a 3×3 mesh of k-points centred on Γ, Gaussian smearing of 0.2 eV and a dipole correction. Each gas is one molecule in a box, at the same cutoff. Structures were converged on r²SCAN+rVV10's own forces, to 0.03 eV/Å unless a doubt says otherwise, by our optimiser, in which a learned potential only chooses the next point. Each energy is then a single point with a search for lower electronic states, magnetic ones included. The values in rev-vdW-DF2 and RPBE are such single points on r²SCAN+rVV10's structures, and not those methods' own minima or saddles. RPBE has no dispersion term, so can put a state that dispersion binds, as it does a large adsorbed molecule, far too high.", "search": "Paths were searched with the potential PET-MAD (PET-MAD-S 1.6, learned from r²SCAN without spin), with D3(BJ) added. From 3 choices of reacting atoms it relaxed 80 poses with the bonds half made, tried to climb from 15 of them to saddles, and drove the bonds from 10 other starts, and found 10 paths, repeats included. The choices were of these sorts: with only Cl drawn to Ti; with Cl drawn to Ti and Cl to N; with Cl drawn to Ti and Cl to Ti. One of the lowest paths was then tried in DFT. A lower path, or another reaction altogether, may exist. Any barrier between the gas and the path's start wasn't searched for in DFT. Beside those counts, a second search from 31 new starts, with another learned potential, offered DFT no further path. The lowest product was sought from poses of the whole gas, and then by 392 relaxations in another learned potential, with the fragments set down at random sites or as in like cases' products. DFT relaxed 4 of the forms that those searches gave. The times that are listed leave out those searches' runs on the potentials.", "zero_point_terms": "They are harmonic, from the vibrations of 12 atoms at and around the reacting bonds, with all the others held.", "warnings": "The optimiser's points go through the program's interface for dynamics, which can warn of a trajectory's energy whenever the search jumps to an unrelated structure. A real change of electronic state at a given structure shows against its single point, and is then listed as a doubt."}, "known_errors": ["This sort of step hasn't been checked against measurements. Where 17 saddles from the same search were set against experiments, mostly for small molecules on silicon and metals, r²SCAN+rVV10's energy from the gas was off by 0.38 eV on average (70% of their mean size), and too low in 16. In a related check of 14 measured bonds of H, O, Cl and I atoms to metals, r²SCAN+rVV10 overbound by a mean 12% (28% in the four with a halogen), where RPBE erred by 5%.", "In a random 44 steps with a whole barrier, a harder search from another seed moved that by a mean 0.04 eV (3%), and lowered no highest saddle by over 0.05 eV, but in two it found only a barrier 0.3 or 0.5 eV (5 or 48%) higher. Of eight with a partial or stray path, it lowered one by 1.05 eV (75% of those barriers' mean). Of 11 with no barrier, it gave a saddle in one. ", "Energies are electronic ones, extrapolated to no smearing, with no zero-point, thermal or entropy terms and no spin–orbit coupling. They hold for this slab and coverage, and the slab's size wasn't varied for this case.", "In tests on other adsorbates, a slab of six layers bound them less strongly than this one, by a mean 0.09 eV in r²SCAN+rVV10 (1 to 11%)."], "doubts": ["Some of these results are doubtful; see the notes after them."], "reacting_bonds": {"mechanism_searched": "One Cl–Cl bond parts. The halves were drawn towards open atoms of the surface, but are free to end anywhere, or to part further.", "site_and_mechanism": "with Cl drawn to Ti and Cl to Ti", "bonds_to_break": ["Cl105–Cl106"], "pairs_that_the_search_drew_together": ["Ti79–Cl105", "Ti80–Cl106"]}, "outcome": "No barrier was found along this path. DFT followed it downhill to the reacted state. It starts 1.31 eV below the reactants apart, with the gas's nearest atom 3.6 Å from one of the surface's. The lowest product found is another form of 2 Cl (each on 1 Ti).", "values": [{"quantity": "barrier from the path's start to its end", "definition": "No saddle was found, in r²SCAN+rVV10. The other methods didn't test that.", "eV": {"r²SCAN+rVV10": 0.0}}, {"quantity": "reaction energy", "definition": "The energy of the path's end less that of the reactants apart. It's negative where the step releases energy. The product is the minimum in which this path ends, and may not be the lowest.", "eV": {"r²SCAN+rVV10": -5.49, "rev-vdW-DF2": -4.83, "RPBE": -4.28}, "agreement": "The slab's 2 methods with dispersion agree on the sign, and span 0.66 eV, or 12% of r²SCAN+rVV10's value. RPBE, without dispersion, has the same sign as r²SCAN+rVV10.", "zero_point_term_to_add_eV": {"r²SCAN+rVV10": 0.02}}, {"quantity": "reaction energy to the lowest product found", "definition": "The energy of the same bond's splitting, to the lowest product of a separate search over sites and conformers, which a learned potential proposed and DFT relaxed. No path to that product was calculated. This case's series take this value. In it Cl105 is bonded to Ti91; Cl106 is bonded to Ti80.", "eV": {"r²SCAN+rVV10": -5.66, "rev-vdW-DF2": -4.99, "RPBE": -4.5}, "agreement": "The slab's 2 methods with dispersion agree on the sign, and span 0.67 eV, or 12% of r²SCAN+rVV10's value. RPBE, without dispersion, has the same sign as r²SCAN+rVV10."}], "states": {"about": "All of these are r²SCAN+rVV10's, unless a key names another method. An atom's number is its place in the cell, and a bonded neighbour is any atom within about 1.3 times the sum of the covalent radii, which at a saddle can be a mere contact. Energies count from the surface before the step, with any arriving gas far away. Where a molecule has no bound empty level, its LUMO is a state of its box. A d band's centre is taken from 10 eV below the Fermi level to 5 eV above. The dipole is the whole cell's, and is positive where its positive end is on top.", "in_order": [{"state": "the surface before the step", "is": "a minimum", "bonded_neighbours_Å": {"Ti79": "N66 2.00, N104 2.12, N101 2.12, N92 2.12, N102 2.12", "Ti80": "N67 2.00, N92 2.12, N102 2.12, N93 2.12, N94 2.12"}, "bader_charges_e": {"Ti79": 1.84, "Ti80": 1.84}, "work_function_eV": 2.79, "d_band_centres_from_the_fermi_level_eV": {"Ti79": 0.6, "Ti80": 0.6}, "dipole_e_Å": -0.14}, {"state": "the arriving gas", "is": "a molecule of Cl₂", "lengths_Å": {"Cl105–Cl106": 1.99}, "bonded_neighbours_Å": {"Cl105": "Cl106 1.99", "Cl106": "Cl105 1.99"}, "bader_charges_e": {"Cl105": 0.0, "Cl106": 0.0}, "homo_lumo_gap_eV": {"r²SCAN+rVV10": 3.47}}, {"state": "the path's start", "is": "no minimum, but the point from which DFT's free relaxation began, as the potential's search placed it", "energy_eV": -1.31, "lengths_Å": {"Cl105–Cl106": 2.65, "Ti79–Cl105": 4.15, "Ti80–Cl106": 3.62}}, {"state": "the path's end", "is": "a minimum", "energy_eV": -5.49, "lengths_Å": {"Cl105–Cl106": 3.55, "Ti79–Cl105": 2.31, "Ti80–Cl106": 2.31}, "bonded_neighbours_Å": {"Ti79": "N102 2.12, N92 2.13, N104 2.14, N101 2.14, N66 2.22, Cl105 2.31", "Ti80": "N92 2.12, N102 2.13, N94 2.14, N93 2.14, N67 2.22, Cl106 2.31", "Cl105": "Ti79 2.31", "Cl106": "Ti80 2.31"}, "bader_charges_e": {"Ti79": 1.97, "Ti80": 1.97, "Cl105": -0.66, "Cl106": -0.66, "sum over the atoms from the gas": -1.33}, "work_function_eV": 4.35, "dipole_e_Å": -1.16}]}, "structures": {"about": "Positions in Å of the reacting groups and the atoms that hold them, with the vacuum along +z. The minima and saddles are r²SCAN+rVV10's. The slab is periodic in its plane, so two bonded atoms may be printed a cell apart.", "the path's start": "N66 9.11 8.28 10.27; N67 10.77 10.77 10.28; Ti79 9.11 8.28 12.30; Ti80 10.77 10.75 12.35; N92 11.19 8.69 12.38; N93 12.85 11.18 12.39; N94 10.35 12.84 12.39; N101 7.04 7.87 12.38; N102 8.69 10.35 12.38; N104 9.53 6.21 12.38; Cl105 9.35 8.02 16.44; Cl106 10.66 10.26 15.93", "the path's end": "N66 9.11 8.29 10.28; N67 10.77 10.77 10.28; Ti79 9.11 8.28 12.49; Ti80 10.77 10.77 12.49; N92 11.19 8.70 12.35; N93 12.87 11.19 12.32; N94 10.35 12.86 12.32; N101 7.02 7.87 12.32; N102 8.69 10.36 12.35; N104 9.53 6.19 12.32; Cl105 8.96 8.05 14.79; Cl106 10.93 11.00 14.79"}, "notes_on_the_results": {"doubts": ["The program warned of the electronic state or energy of the path's start (density in vacuum)."]}, "run_times": ["search for the step's paths with the learned potential PET-MAD and D3(BJ) (106 atoms): 679 s on 16 vCPUs (AMD EPYC).", "starts for a second search with the learned potential PET-MAD and D3(BJ) (106 atoms): 239 s on 8 vCPUs (AMD EPYC).", "searches for saddles and their ends with a learned potential, and not DFT (106 atoms): 9 s on one shared H100.", "r²SCAN+rVV10 relaxation, with the learned potential PET-MAD choosing the steps, 5 runs (104 to 106 atoms): 102 to 204 s each on 16 vCPUs (AMD EPYC, Intel Xeon 6975P-C).", "r²SCAN+rVV10 single point, with a search for lower electronic states, 7 runs (104 to 106 atoms): 655 to 1,383 s each on 16 vCPUs (AMD EPYC, AMD EPYC 9755, Intel Xeon, Intel Xeon Platinum 8488C).", "r²SCAN+rVV10 relaxation of a molecule in the DFT code, with the learned potential PET-MAD choosing the steps (2 atoms): 10 s on 8 vCPUs (AMD EPYC).", "r²SCAN+rVV10 single point of a molecule in the DFT code, with a search for lower electronic states (2 atoms): 13 s on 8 vCPUs (AMD EPYC).", "r²SCAN+rVV10 search for saddles and their ends in the DFT code, with the learned potential PET-MAD choosing the steps (106 atoms): 1,327 s on 16 vCPUs (Intel Xeon Platinum 8488C).", "r²SCAN+rVV10 search for saddles and their ends in the DFT code, with the learned potential PET-MAD choosing the steps (106 atoms): 4,831 s on 32 vCPUs (Intel Xeon).", "r²SCAN+rVV10 single point, with a search for lower electronic states, 2 runs (106 atoms): 397 to 789 s each on 32 vCPUs (Intel Xeon).", "rev-vdW-DF2 single point, with a search for lower electronic states, 3 runs (104 to 106 atoms): 280 to 628 s each on 16 vCPUs (AMD EPYC, AMD EPYC 9755, Intel Xeon).", "RPBE single point, with a search for lower electronic states, 3 runs (104 to 106 atoms): 257 to 843 s each on 16 vCPUs (AMD EPYC, AMD EPYC 9755, Intel Xeon).", "rev-vdW-DF2 single point of a molecule in the DFT code, with a search for lower electronic states (2 atoms): 9 s on 8 vCPUs (AMD EPYC).", "RPBE single point of a molecule in the DFT code, with a search for lower electronic states (2 atoms): 5 s on 8 vCPUs (AMD EPYC).", "r²SCAN+rVV10 force constants by finite differences in the DFT code, 2 runs (104 to 106 atoms): 2,927 to 3,245 s each on 16 vCPUs (Intel Xeon).", "r²SCAN+rVV10 force constants by finite differences in the DFT code (2 atoms): 23 s on 8 vCPUs (AMD EPYC)."]}